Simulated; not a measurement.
{"formula": "MgHf2Ti", "space_group": "P4/mmm", "property": "optical response and colour of a metal", "method": {"name": "r²SCAN", "program": "dft", "known_error": "In our tests on 21 metals, its reflectance near 633 nm missed the measured one by 4 percentage points in the median, but by 19 to 28 in copper, TiN and AuAl₂, and in an earlier test by 38 in VN."}, "notes": ["The spectrum is that of independent particles, without local fields or spin–orbit coupling. The free electrons' damping isn't calculated, but taken as 0.1 eV. The transitions between bands are smeared by 0.1 eV, and their lifetimes, which would smooth peaks and dips, are left out.", "A reflectance is a flat surface's at normal incidence, and the colour is that of its mirror reflection in daylight. They and ε are means over polarisations. The film is free-standing and has that mean ε, and the sunlight is AM1.5G. The sphere is far smaller than the wavelength, and a value for a range is a mean over photon energy.", "The lowest plasmon is taken as the first energy at which ε₁ rises through zero with an ε₂ under 2, or under 5 if that zero is sharp. The strongest peak of energy loss can lie far higher. Over 8 eV ε₁ often grazes zero, so the plasmon can be many eV wide, and another zero could have counted. Its energy hasn't been tested against measurement."], "structure": {"cell": {"a": 3.011, "c": 9.281}, "sites": [["Mg", "1a", 0, 0, 0], ["Hf", "2h", 0.5, 0.5, 0.2761], ["Ti", "1b", 0, 0, 0.5]], "relaxed_in": "r²SCAN", "starting_structure": "a calculated one from the Alexandria database"}, "values": {"unscreened_plasma_energy_of_free_electrons_eV": 3.45, "least_unscreened_plasma_energy_over_polarisations_eV": 2.83, "polarisation_of_plasmon_and_onset": "across c", "lowest_plasmon_eV": 15.58, "interband_onset_eV": null, "reflectance_percent": {"450 nm": 58, "550 nm": 61, "633 nm": 60, "650 nm": 62}, "permittivity_at_633_nm": {"ε1": -4.6, "ε2": 23}, "interband_ε2": {"0.5 eV": 41, "0.75 eV": 34, "1 eV": 34, "1.25 eV": 33, "1.5 eV": 48, "2 eV": 23, "3 eV": 14, "5 eV": 7.0}, "plasmonic_quality_−ε1/ε2_at_633_nm": 0.2, "colour_CIELAB": {"L*": 82, "a*": 0, "b*": 2, "C*": 2}, "sunlight_absorbed_by_an_opaque_piece_percent": 39, "daylight_through_a_10_nm_film_percent": 19, "width_of_hyperbolic_range_eV": 0.0, "absorption_of_a_small_sphere_in_water_um2_per_um3": {"400 to 700 nm": 14, "700 to 1350 nm": 3.3}, "mean_interband_ε2_from_800_to_2500_nm": 37}, "ground_state": {"method": "r²SCAN", "program": "dft", "energy_above_hull_meV_per_atom": 65, "magnetic_order": "none"}, "notes_on_the_results": {"notes": ["The free electrons' plasma energy is 3.45 eV (3.7 across c and 2.8 along c). The plasmon is given for light polarised across c, where the crystal conducts best. That polarisation's ε₁ first rises through zero at 0.85 eV, but with an ε₂ of 32 that is too damped to count as a plasmon. The lowest zero that is sharp, or has little loss, is the plasmon at 15.58 eV.", "Up to 8 eV, the mean ε₂ of the transitions between bands has local peaks of 49 at 1.5 eV and 11 at 4.3 eV. For light polarised across c, the ε₂ of the transitions between bands is already over 1 at 0.3 eV, the lowest energy that is looked at, so no onset is given. A clear window, in which it stays under 1 just above the plasmon, is looked for only where the plasmon lies under 5 eV.", "At 633 nm, depending on the polarisation, it reflects 58% across c and 64% along c, a contrast of 6 points.", "The absorption of a small sphere of it in water has no strong, clear peak between 0.5 and 5 eV, but rises to 70 μm² per μm³ by 5 eV. The sphere's plasmon needs ε₁ near −3.5 and a small ε₂.", "From 0.39 eV to 0.84 eV, ε₁ is negative for one polarisation and positive for another, and that is the widest of several such stretches. But to count as hyperbolic it has to be larger in size than ε₂ in both, and no such range is 0.05 eV wide. Within that stretch it comes nearest at 0.50 eV, where ε is −23 + 55i across c and 16 + 39i along c."]}, "run_times": {"this_property": ["r²SCAN single point with independent-particle optics (4 atoms, 726 k-points, 363-point k-mesh for the optics, 78 bands, k·p interpolation between the k-points): 35 s on 4 vCPUs (Intel Xeon)."]}}